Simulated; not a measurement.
{"formula": "ZnS", "space_group": "F-43m", "property": "sound speeds, the Debye temperature, and rough estimates of the thermal conductivity", "method": {"name": "Christoffel's equation for sound, starting from the crystal as relaxed in BLYP", "program": "dft", "run_in": "BLYP", "by_quantity": ["Debye temperature, longitudinal speed of sound, transverse speed of sound: BLYP, from the elastic constants"], "in_general": "The elastic constants, from strained cells in the ground state's own method, give the speeds and the Debye temperature. Cahill's model gives the conductivity of a glass, and Slack's formula a rough one for the crystal, with no scattering calculated and the anharmonicity guessed from Poisson's ratio. In our test on 51 measured crystals, with r²SCAN's elastic constants, Slack's was typically off by a factor of 2.6, either way. The ground state's own program gives the stresses. Our own scripts fit the elastic constants to them, and apply the published formulas."}, "structure": {"cell": {"a": 5.542}, "sites": [["Zn", "4a", 0, 0, 0], ["S", "4c", 0.25, 0.25, 0.25]], "relaxed_in": "BLYP", "starting_structure": "a measured one from the Crystallography Open Database"}, "values": {"longitudinal_sound_speed_of_a_polycrystal_in_km/s": 5.23, "shear_sound_speed_of_a_polycrystal_in_km/s": 2.93, "Debye_mean_of_the_sound_speeds_in_km/s": 3.23, "highest_sound_speed_in_any_direction_in_km/s": 5.6, "lowest_sound_speed_in_any_direction_in_km/s": 2.34, "acoustic_impedance_of_a_polycrystal_in_MRayl": 19.9, "Debye_temperature_from_the_elastic_constants_in_K": 347, "least_lattice_thermal_conductivity_at_300_K_by_Cahill's_model_in_W/(m_K)": 0.74, "lattice_thermal_conductivity_at_300_K_by_Slack's_formula_in_W/(m_K)": 14.6}, "notes_on_the_results": {"notes": ["Sound, from the elastic constants by the DFT code's BLYP: in a polycrystal 5.23 km/s lengthwise and 2.93 in shear, from a bulk modulus of 60.4 GPa, a shear modulus of 32.7 GPa and a density of 3.80 g/cm³. Its acoustic impedance is 19.9 MRayl.", "The three waves' speeds in km/s are 4.82, 3.41 and 3.41 along a. Over all directions they range from 2.34 to 5.60.", "Debye temperature: 347 K, from a mean speed of 3.23 km/s, which is over the single crystal's directions and weights the slowest waves most.", "Cahill's model gives 0.74 W/(m K) at 300 K for the conductivity that its lattice would have as a glass, which is roughly the least that it could have.", "Slack's formula gives 15 W/(m K) at 300 K, for 2 atoms in the primitive cell and a Grüneisen parameter of 1.60, which is only guessed from Poisson's ratio, 0.27. No scattering of phonons was calculated."]}, "run_times": {"this_calculation": ["BLYP relaxation in a fixed cell for the elastic constants, 2 runs (2 atoms, 432 k-points, 3 steps): 9 to 10 s each on 4 vCPUs (Intel Xeon)."]}}